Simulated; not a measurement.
{"film": "Ti5Si3", "face": "Ti₅Si₃(0001)", "precursor": "Ti(C6H6)2", "co_reactants": ["Si2H6"], "abbreviations": {"C6H6": "benzene, C6H6"}, "about": "A calculated cycle of thermal atomic layer deposition (ALD), in growth on one face of the film itself, so it says nothing of nucleation on another material. Its values are calculated, and use a measurement only where they say so. The precursor and the process may never have been tried, and volatility wasn't calculated. * marks an adsorbed species, (g) a gas and (s) a solid. Formulas show which atoms are joined, and no multiple bonds.", "caveat": "In rev-vdW-DF2's tests of this slab with Cl, CO and an adatom, a finer k-mesh than the energies' moved an energy of adsorption by up to 0.005 eV (0.2%), and more held layers by 0.08 eV (3.8%), where the percentages are of those energies' mean size. The moments lie in the slab's held underside, and the calculated crystal has none. They vary by a few μB a cell with the method and the k-mesh, at little cost in energy. r²SCAN+rVV10 would make the clean slab a stronger magnet, and 10 meV an atom lower than without spin, but that state isn't used.", "series": ["Thermal ALD on Ti₅Si₃(0001) with Si2H6, in which the metal's precursor changes", "Thermal ALD on Ti₅Si₃(0001) from Ti(C6H6)2, in which the co-reactant changes", "Thermal ALD from Ti(C6H6)2 and Si2H6, in which the film or its face changes"], "conditions": "Ti(C6H6)2 at 10 Pa for 2 s, then Si2H6 at 100 Pa for 10 s, each followed by 5 s in vacuum.", "method": {"slab": "The slab was cut from the crystal at rev-vdW-DF2's lattice (a = 7.444, c = 5.105 Å), and is 7.7 Å thick, with its lowest 53% of atoms held and Si and Ti outermost. In rev-vdW-DF2 it had the lowest surface energy of 13 endings of 3 low-index faces that aren't polar, each in its smallest cell, at chemical potentials midway between those of the film's equilibria with its two neighbouring solids. It's a magnet in rev-vdW-DF2, with up to 0.3 μB on an atom, and the learned potentials that proposed its structures take no spin.", "dft": "Plane-wave PAW DFT in our DFT code. Each adsorbed fragment and each step was calculated alone on a slab about 11 to 14 Å wide. Learned potentials proposed poses and paths, and rev-vdW-DF2 gave the structures and the adsorbates' harmonic vibrations. r²SCAN+rVV10, optB88-vdW and RPBE are single points on those. optB88-vdW is close kin to rev-vdW-DF2, so their agreement shows little. RPBE has no dispersion, and can leave a molecule unbound on those structures, which acts as a false barrier to its landing, so its kinetics means little for bulky precursors. r²SCAN+rVV10 would make this slab a magnet, so for states with a moment it ran without spin, and rev-vdW-DF2's change with spin was added. ", "network": "The steps were listed by rule: the loss of each ligand, the scissions of small fragments, chosen transfers of H and of ligands, and the ways to volatile products. A step outside that list may be faster. A metal complex or silane that any of our cycles doses is taken only in the pose in which it lands, even where a step makes it on the face. Some have a form that is lower by 0.2 to about 2 eV, so such a step can be far too slow. A larger ligand breaks down only by the one or two routes that a rough search with the learned potential PET-MAD found easiest, and takes H in one order. That choice matters: for one Ru precursor, adding other cycles' carbon fragments cut the growth 7 to 600 times, and the precursor's own deposition thousands of times.", "rates": "Harmonic transition-state theory, on the adsorbates' own modes less a saddle's lowest, with those under 50 cm⁻¹ raised to that, and ideal gases with their full entropy. There's no tunnelling, and equivalent paths count once. Diffusion and a molecule's landing in its adsorbed state are assumed to have no barrier. An atom joins or leaves a solid, with no barrier, as a bare adatom. On a flat face a lone one usually lies well above the solid, so the last ligand may leave more easily at a real step or island. A metal atom can also do so with one of the face's O, as at a kink, and in a further run with one halogen. Either can give etching, which may or may not be real. Where DFT's layers of a compound film's own elements, or of Al or Zn, gather into islands, atoms also pass straight between those and the solids, which can speed etching as well as growth, though a step's values are a lone adatom's. Other atoms first have to leave theirs.", "simulation": "Our own mean-field rate equations, with 15 sites a nm² and nothing fitted to measurements, ran from the clean face for up to 100 cycles. Residues can go on building up for thousands, so even a growth that isn't marked as still changing may later fall, or stop. By-products never return, one with a metal, Si or B but no C or H leaves no faster than its vapour pressure in that functional allows (where it isn't also a reactant, and the calculated solids and 100 Pa of O2 can make it up; RPBE's is often many powers of ten above the others', and can give false etching), and the face keeps its structure. In a cycle, residues stay on top and block the face, and a solid that their chemical potentials favour is only noted. The precursor was also run by itself, on the steps that all its cycles on this face share, and once more with its metal's carbides, nitrides, oxides and phosphides free to grow and one atomic layer of the film within reach. Any carbon of its own can also become graphite, with no barrier, in a third such run, and in no other. In those three its own O, and its N except on a nitride, are crowded as its other fragments are. No other solid has a surface of its own, so the model can miss the growth of an oxide that ends a real window. The cycles ended sooner only where they repeated exactly, or were very slow to integrate. Any others are marked as still changing if their deposit varied by over 5% plus 0.005 atoms a nm² in the last 30, unless they swing. A swing's mean can depend on the time steps. The metal and each calculated compound of the film's two elements can grow, with no barrier to nucleation or to mixing, though a bare metal atom reaches a compound only through its pure solid, and one atomic layer of the earlier film can react in each cycle, or in the whole of a reactant's run by itself. Many windows rest on that depth. Si or B that nothing takes up stays adsorbed, so its dose limits itself by assumption. Bare foreign adatoms that are under 1e-20 a site name no solid, unless the face also holds islands of them, or bare carbon chains.", "crowding": "A fragment's binding weakens as in DFT's layers of it, or of one with the same two or more atoms other than H, and steeply beyond the densest, which a small cell can make too sharp for a large ligand. Any other, and NH3, is raised by the layer's spreading pressure times its van der Waals footprint, and if it's volatile by at most its binding. Any attraction in DFT's layers is left out, unless single atoms gather into islands. A gas with a calculated vapour pressure counts as volatile above 1e-4 Pa, a sharp switch that can itself start or stop the growth. Only this cycle's own layers lend their curves, so another cycle on this face may crowd the same fragment differently. A molecule that may lie on top of the layer takes almost no room, so one that evaporates slowly can pile up past a layer. A metal complex's saddle is raised as its reactants are, and any other by the mean of its two sides. There are no hydrogen bonds between unlike species, so NH3 and H2O are hindered too much. In 5678 of our rev-vdW-DF2 calculations of a fragment or a saddle in a layer of another, made after this rule was chosen, the mean rise was 0.52 eV, and 0.80 eV by this rule, whose mean error was 0.50 eV (77% of the rises' mean size). 40% of those layers were of O, CO, Cl or F, and 75% on pure metals. A full layer can jam, since a step's products need their whole size in it, which can give a false lack of growth. Growth can be very sensitive to those sizes: making one residue 7% smaller cut one cycle's a hundredfold, and giving fragments that differ only in H their own sizes, in place of one, moved some onsets by over 200 K, in several functionals alike. The model also assumes that H crowds only H, that bare metal atoms crowd only each other, that a co-reactant's own O, N, halogen, Si, B, Al or Zn species crowd only each other (but for O beside a halide or oxide precursor), and that all the rest crowd each other. In DFT's layers those groups do crowd each other. The assumption stands in for a real layer's defects and for reactions on top of it, so the groups' amounts can add up to more than a real face holds. One further run has a single group. Where a layer was calculated in two cells, and its lone fragment binds more strongly in the wider one than in the narrower, that gain is left out, as is any smaller repulsion."}, "checks_against_measurements": ["This model missed our pass mark against published processes (70% of each outcome right, and temperatures within 50 K, better than guessing their median and 75% in order). So did an earlier version, whose cases guided its changes. It ran at its own doses, on flat faces, and is fitted to no case, but wasn't built blind to any. Growth counted, self-limited or not, at any temperature that the paper tried, unless one foreign solid stayed favoured. The figures are rev-vdW-DF2's. Its new cases are too few for a pass. Of 6 processes that grew the metal, it grew it in 3, but all of those are just old cases with one more dose. In 6 that grew an oxide or a nitride, it grew no metal, but nothing else either. For 7 precursors, its temperatures of decomposition were a mean 219 K from the published ones (42% of the absolute temperature; +162 K with its sign), or 120 K (23%; +40 K) if their carbon can become graphite, against 85 K for guessing their median. Many of the published ones are only upper bounds, and one is disputed. On the old cases, which are no test of the changes, it grew the metal in 19 of the 24 that did (RPBE in 4, and rev-vdW-DF2 in 2 if every adsorbate crowds every other), and wrongly in 3 of the 11 that didn't. It was off by 78 K (16%; +58 K) in 18 lowest reported temperatures of growth, against 47 K for guessing, and by 267 K (50%; +255 K) in 8 of decomposition, or 126 K (24%; +37 K) with graphite, against 86 K. Temperatures outside 50 to 650 °C count as those ends, and without graphite 9 of the 15 precursors didn't decompose below 650 °C. Most of the processes that grew the metal burn the ligands of Ru, Rh or Ir, and none confirms the model's growth from a chloride, or of a silicide or an aluminide.", "The model also missed our pass mark on published processes for Co, Cu, Ni, Pt, W and four nitrides, with no silicide or aluminide among them. They were listed beforehand, but the model was then changed after runs on closely related cycles, and a few weren't calculated. In rev-vdW-DF2 it grew the metal in 13 of 15 that did (7 if every adsorbate crowds every other, and 4 in RPBE), though two of those were only a Cu precursor's own decomposition. The count stayed at 13 until more of nitrogen's steps were added, which made it 14, but that came after these results had been seen, so the gain is no test. It grew the metal in just 2 of 12 more that had been set aside as poorer tests. It grew a conducting nitride in 2 of 10 that did, and only from 450 °C. Of 28 that gave an oxide, another nitride or nothing, it wrongly grew the conductor in 11 (4 with that crowding), and nothing in 14. With O₂ or O₃ as the only co-reactant, all 12 processes of Co, Cu, Ni and W really gave oxides, but it gave the metal in 7. It was off by a mean 122 K (23% of the absolute temperature; +89 K with its sign) in 11 lowest reported temperatures of growth, most of all on the nitrides, against 79 K for guessing their median. In 11 temperatures of decomposition, many only bounds and none on Cu or Ni, it was off by 264 K (51%; +264 K), or 135 K (26%; +84 K) with graphite, against 66 K. Those figures count as 650 °C the 2 that didn't grow below that, and the 7 that didn't decompose (1 with graphite).", "Against the tabulated enthalpies of 26 whole reactions of 12 precursors (halides, carbonyls and RuO₄), for each molecule of precursor, the mean absolute error was 1.57 eV (47% of the mean size) in rev-vdW-DF2, 1.59 (47%) in r²SCAN+rVV10, 1.94 (57%) in optB88-vdW and 1.76 (52%) in RPBE. Every one was too far uphill in every method, so the methods' spread doesn't show this error. VASP repeated three of them in all but RPBE, and was a further 0.05 to 0.36 eV uphill (2% to 13% of the error). In rev-vdW-DF2, 93 differences between them of over 0.3 eV (5.1 on average) were 15% off, and 95% had the right sign. So rev-vdW-DF2 missed our pass mark (0.5 eV and 15%). For 3 that burn two precursors' ligands, the mean absolute error was 5.53 eV (8.9% of the mean size) in rev-vdW-DF2, 4.46 (7.1%) in r²SCAN+rVV10, 5.67 (9.1%) in optB88-vdW and 4.88 (7.8%) in RPBE. So rev-vdW-DF2 missed our pass mark (the same).", "Against 15 barriers of small molecules on Ru, Rh, Ir and NiAl, derived from measurements (three are those of functionals that match molecular beams, one of them RPBE), the mean absolute error was 0.41 eV (46% of the mean size) in rev-vdW-DF2, 0.50 (55%) in r²SCAN+rVV10, 0.35 (39%) in optB88-vdW and 0.16 (18%) in RPBE. On average rev-vdW-DF2 put the 7 from the gas 0.56 eV (77%) too low, the 5 splittings on the surface 0.29 eV (31%) too low and the 3 recombinations 0.28 eV (22%) too high. In rev-vdW-DF2, 29 differences between them of over 0.2 eV (0.87 on average) were 58% off, and 86% had the right sign. So rev-vdW-DF2 missed our pass mark (0.2 eV and 25%, with differences under 50% off and 85% right in sign). RPBE met it. Trends between faces are barely tested. No measured case had a halogen, a precursor or a large ligand, or was on Mo or a silicide.", "Against 9 binding energies of H, O and small molecules on Ru, Rh and Ir, derived from measurements, the mean absolute error was 0.33 eV (29% of the mean size) in rev-vdW-DF2, 0.49 (43%) in r²SCAN+rVV10, 0.33 (29%) in optB88-vdW and 0.29 (25%) in RPBE. In rev-vdW-DF2, all of them were too strong. RPBE's error is mostly that of NH₃ and two alkanes, which it binds too weakly or not at all. In rev-vdW-DF2, 7 differences between them of over 0.2 eV (0.61 on average) were 25% off, and 100% had the right sign. So rev-vdW-DF2 missed our pass mark (0.2 eV and 25%, with differences under 50% off and 85% right in sign). Trends between faces are barely tested. No measured case had a halogen, a precursor or a large ligand, or was on Mo or a compound."], "this_network": {"fragments": 52, "steps": {"with a saddle": 58, "with no saddle on their lowest proposed path": 5}, "layers": 11}, "how_steps_are_given": "Each functional's list is the reaction energy and the barrier (electronic, in eV), and log10 of the rate constant per second at 200, 300 and 400 °C. All are for the bare face, and count from reactants that lie apart, so crowding changes them. A rate is the constant times each reactant's coverage, and a landing's is for one site at its dose's pressure. The bonds and the prefactor are rev-vdW-DF2's, and the prefactor goes with the electronic barrier at 300 °C. The lists of fastest steps rank only scissions, chosen transfers and desorption, and not additions or most other reverse steps, which may be faster.", "cycle": {"simulation": "rev-vdW-DF2's at 400 °C", "outcome": "no growth of Ti5Si3, with solid SiC favoured", "route": "A closed route for one unit of film, which doesn't run at any useful rate. It's pieced together from the commonest steps in any of that simulation's cycles, with a preference for taking up a co-reactant and for ordinary by-products.", "net": {"reaction": "5 Ti(C6H6)2(g) + 3 Si2H6(g) → Ti5Si3(s) + 10 C6H6(g) + 3 H2(g) + 3 SiH4(g)", "electronic energy, and free energy at 200, 300 and 400 °C with each gas at 1 bar, in eV": {"rev-vdW-DF2": [-6.57, -11.2, -12.15, -13.08], "r²SCAN+rVV10": [-6.44, -11.08, -12.03, -12.96], "optB88-vdW": [-6.47, -11.11, -12.06, -12.99], "RPBE": [-8.64, -13.27, -14.22, -15.16]}, "agreement": "The functionals agree on the sign at 300 °C, where they differ by up to 2.19 eV, or 17% of its mean size.", "by_other_methods": {"about": "Enthalpy at 298 K, partly from measurement. The gases and the solid's free atoms are in each method, in Gaussians, with rev-vdW-DF2's vibrations. The atoms condense by their elements' measured enthalpies of sublimation (CRC Handbook, 2000), and a compound forms from its elements in rev-vdW-DF2. It has no spin–orbit coupling, whose lowering of a heavy atom would put deposition further downhill. No rate or simulation uses it. Against the tabulated enthalpies of 12 reductions of gaseous halides and oxides by H₂, the mean absolute error was 0.46 eV (20% of the mean size) in ωB97M-V, 0.55 (23%) in ωB97M(2) and 0.35 (15%) in CCSD(T). So ωB97M-V missed our pass mark (0.5 eV and 15%). On the 26 reactions by which the slabs' methods were checked, the mean absolute error was 0.72 eV (21% of the mean size) in ωB97M-V, 0.85 (25%) in ωB97M(2) and 0.32 (9.4%) in CCSD(T). On the 3 that burn ligands, the mean absolute error was 1.68 eV (2.7% of the mean size) in ωB97M-V, 1.68 (2.7%) in ωB97M(2) and 0.32 (2.1%) in CCSD(T) (on the 1 that gave a value). No scored case had Rh or Ir.", "enthalpy_at_25_°C_eV": {"CCSD(T)": -6.5, "ωB97M-V": -11.36, "ωB97M(2)": -7.48}}}, "doses": [{"dose": "Ti(C6H6)2", "sum": "5 Ti(C6H6)2(g) + 3 Si* → Ti5Si3(s) + 10 C6H6(g)", "steps": [{"step": "Ti(C6H6)2(g) → Ti(C6H6)2*", "times": "5", "rev-vdW-DF2": [-2.57, 0.0, 3.8, 3.7, 3.7], "r²SCAN+rVV10": [-2.69, 0.0, 3.8, 3.7, 3.7], "optB88-vdW": [-2.52, 0.0, 3.8, 3.7, 3.7], "RPBE": [-0.5, 0.0, 3.1, 2.3, 1.7]}, {"step": "Ti(C6H6)2* → Ti(cyclo[CCHCHCHCHCH])(C6H6)* + H*", "times": "5", "rev-vdW-DF2": [-2.62, 0.14, 12.8, 12.8, 12.8], "r²SCAN+rVV10": [-2.72, 0.12, 13.0, 13.0, 13.0], "optB88-vdW": [-2.42, 0.21, 12.0, 12.2, 12.3], "RPBE": [-1.85, 0.33, 10.7, 11.1, 11.4], "bonds_at_the_saddle": "C–H 1.43 Å", "log10_prefactor": 14.0}, {"step": "Ti(cyclo[CCHCHCHCHCH])(C6H6)* → Ti(C6H6)* + cyclo[CCHCHCHCHCH]*", "times": "5", "rev-vdW-DF2": [0.23, 1.46, -3.6, -0.7, 1.4], "r²SCAN+rVV10": [0.27, 1.55, -4.5, -1.5, 0.7], "optB88-vdW": [0.25, 1.33, -2.3, 0.4, 2.3], "RPBE": [0.06, 1.0, 1.3, 3.3, 4.8], "bonds_at_the_saddle": "Ti–C 2.53 Å", "log10_prefactor": 12.1}, {"step": "Ti(C6H6)* → Ti* + C6H6*", "times": "10", "rev-vdW-DF2": [0.37, 0.92, 3.0, 4.7, 5.9], "r²SCAN+rVV10": [0.45, 1.08, 1.2, 3.3, 4.7], "optB88-vdW": [0.41, 0.94, 2.7, 4.5, 5.8], "RPBE": [0.44, 1.05, 1.6, 3.6, 5.0], "bonds_at_the_saddle": "Ti–C 3.10 Å", "log10_prefactor": 12.8}, {"step": "C6H6* → C6H6(g)", "times": "10", "rev-vdW-DF2": [1.93, 1.93, -3.7, -0.1, 2.3], "r²SCAN+rVV10": [2.06, 2.06, -5.0, -1.2, 1.4], "optB88-vdW": [1.8, 1.8, -2.3, 1.0, 3.3], "RPBE": [0.38, 0.38, 12.9, 13.1, 13.1], "log10_prefactor": 16.9}, {"step": "Ti* + cyclo[CCHCHCHCHCH]* → Ti(cyclo[CCHCHCHCHCH])*", "times": "5", "note": "Its lowest proposed path only rose, with no saddle, so the barrier is a lower bound for that path.", "rev-vdW-DF2": [-0.35, 0.69, 6.4, 7.7, 8.6], "r²SCAN+rVV10": [-0.39, 0.68, 6.5, 7.7, 8.6], "optB88-vdW": [-0.33, 0.6, 7.4, 8.5, 9.2], "RPBE": [-0.23, 0.47, 8.8, 9.6, 10.2], "log10_prefactor": 13.7}, {"step": "Ti(cyclo[CCHCHCHCHCH])* + H* → Ti(C6H6)*", "times": "5", "rev-vdW-DF2": [0.8, 1.56, -3.3, -0.2, 1.9], "r²SCAN+rVV10": [0.77, 1.58, -3.5, -0.4, 1.7], "optB88-vdW": [0.66, 1.45, -2.0, 0.8, 2.7], "RPBE": [0.41, 0.97, 3.1, 5.0, 6.4], "bonds_at_the_saddle": "C–H 1.55 Å", "log10_prefactor": 13.5}, {"step": "Ti* → Ti(s)", "times": "5", "reaction_energy_eV": {"rev-vdW-DF2": 0.0, "r²SCAN+rVV10": -0.03, "optB88-vdW": -0.03, "RPBE": 0.03}}, {"step": "5/3 Ti(s) + Si* → 1/3 Ti5Si3(s)", "times": "3", "reaction_energy_eV": {"rev-vdW-DF2": -1.81, "r²SCAN+rVV10": -2.02, "optB88-vdW": -1.73, "RPBE": -1.91}}]}, {"dose": "Si2H6", "sum": "3 Si2H6(g) → 3 H2(g) + 3 SiH4(g) + 3 Si*", "steps": [{"step": "Si2H6(g) → Si2H6*", "times": "3", "rev-vdW-DF2": [-2.52, 0.0, 5.0, 5.0, 4.9], "r²SCAN+rVV10": [-2.66, 0.0, 5.0, 5.0, 4.9], "optB88-vdW": [-2.42, 0.0, 5.0, 5.0, 4.9], "RPBE": [-1.68, 0.0, 5.0, 5.0, 4.9]}, {"step": "Si2H6* → SiH3SiH2* + H*, with no saddle by assumption", "times": "3", "note": "Many starts of Si2H6* fell apart as they relaxed on the learned potential PET-MAD, so the simulation lets it split and rejoin with no saddle, beside any path that has one. DFT didn't test that.", "reaction_energy_eV": {"rev-vdW-DF2": -1.43, "r²SCAN+rVV10": -1.51, "optB88-vdW": -1.38, "RPBE": -1.13}}, {"step": "SiH3SiH2* → SiH2* + SiH3*", "times": "3", "rev-vdW-DF2": [-1.0, 0.58, 7.2, 8.2, 8.9], "r²SCAN+rVV10": [-1.01, 0.65, 6.4, 7.6, 8.4], "optB88-vdW": [-0.93, 0.6, 7.0, 8.0, 8.8], "RPBE": [-0.76, 0.66, 6.3, 7.5, 8.3], "bonds_at_the_saddle": "Si–Si 4.28 Å", "log10_prefactor": 13.3}, {"step": "SiH2* → SiH* + H*", "times": "3", "rev-vdW-DF2": [-0.86, 0.38, 9.8, 10.5, 10.9], "r²SCAN+rVV10": [-0.9, 0.35, 10.1, 10.7, 11.1], "optB88-vdW": [-0.84, 0.41, 9.5, 10.2, 10.7], "RPBE": [-0.8, 0.33, 10.3, 10.9, 11.3], "bonds_at_the_saddle": "Si–H 2.12 Å", "log10_prefactor": 13.8}, {"step": "SiH* → Si* + H*", "times": "3", "rev-vdW-DF2": [-0.9, 0.25, 10.6, 11.0, 11.3], "r²SCAN+rVV10": [-0.99, 0.23, 10.7, 11.1, 11.4], "optB88-vdW": [-0.88, 0.27, 10.3, 10.7, 11.1], "RPBE": [-0.83, 0.26, 10.5, 10.9, 11.2], "bonds_at_the_saddle": "Si–H 2.11 Å", "log10_prefactor": 13.2}, {"step": "SiH3* + H* → SiH4*, with no saddle by assumption", "times": "3", "note": "Many starts of SiH4* fell apart as they relaxed on the learned potential PET-MAD, so the simulation lets it split and rejoin with no saddle, beside any path that has one. DFT didn't test that.", "reaction_energy_eV": {"rev-vdW-DF2": 1.04, "r²SCAN+rVV10": 1.08, "optB88-vdW": 1.04, "RPBE": 0.99}}, {"step": "SiH4* → SiH4(g)", "times": "3", "rev-vdW-DF2": [2.4, 2.4, -8.9, -4.5, -1.4], "r²SCAN+rVV10": [2.57, 2.57, -10.7, -6.0, -2.7], "optB88-vdW": [2.27, 2.27, -7.5, -3.3, -0.4], "RPBE": [1.66, 1.66, -0.9, 2.1, 4.2], "log10_prefactor": 16.6}, {"step": "2 H* → H2*", "times": "3", "rev-vdW-DF2": [2.3, 2.41, -12.1, -7.6, -4.4], "r²SCAN+rVV10": [2.49, 2.59, -14.1, -9.2, -5.8], "optB88-vdW": [2.28, 2.4, -12.1, -7.5, -4.4], "RPBE": [2.16, 2.29, -10.9, -6.5, -3.5], "bonds_at_the_saddle": "H–H 0.84 Å", "log10_prefactor": 13.6}, {"step": "H2* → H2(g)", "times": "3", "rev-vdW-DF2": [0.38, 0.38, 10.9, 11.4, 11.8], "r²SCAN+rVV10": [0.42, 0.42, 10.5, 11.1, 11.5], "optB88-vdW": [0.36, 0.36, 11.2, 11.7, 12.0], "RPBE": [0.17, 0.17, 13.0, 13.1, 13.1], "log10_prefactor": 14.8}]}]}, "competing_reactions": {"fastest_steps_of_each_reactant_and_ligand": {"Ti(C6H6)2*": [{"step": "Ti(C6H6)2* → Ti(cyclo[CCHCHCHCHCH])(C6H6)* + H*", "values": "as above"}, {"step": "Ti(C6H6)2* → Ti(C6H6)* + C6H6*", "rev-vdW-DF2": [-1.55, 0.71, 6.0, 7.3, 8.1], "r²SCAN+rVV10": [-1.62, 0.72, 5.9, 7.2, 8.1], "optB88-vdW": [-1.43, 0.72, 5.9, 7.2, 8.1], "RPBE": [-1.17, 0.77, 5.4, 6.7, 7.7], "bonds_at_the_saddle": "Ti–C 2.39 Å", "log10_prefactor": 13.5}, {"step": "Ti(C6H6)2* → Ti(C6H6)2(g)", "rev-vdW-DF2": [2.57, 2.57, -8.5, -3.7, -0.4], "r²SCAN+rVV10": [2.69, 2.69, -9.8, -4.8, -1.3], "optB88-vdW": [2.52, 2.52, -7.9, -3.3, 0.0], "RPBE": [0.5, 0.5, 13.0, 13.1, 13.1], "log10_prefactor": 18.9}], "Si2H6*": [{"step": "Si2H6* → SiH3SiH2* + H*, with no saddle by assumption", "values": "as above"}, {"step": "Si2H6* → 2 SiH3*", "note": "Its lowest proposed path had no saddle. Any further barrier is the height of a pose on that path over the lowest one.", "rev-vdW-DF2": [-1.79, 0.0, 11.9, 11.8, 11.7], "r²SCAN+rVV10": [-1.86, 0.0, 11.6, 11.5, 11.4], "optB88-vdW": [-1.7, 0.01, 10.9, 10.9, 11.0], "RPBE": [-1.4, 0.29, 7.8, 8.4, 8.8], "log10_prefactor": 11.8}, {"step": "Si2H6* → SiH3SiH2* + H*", "rev-vdW-DF2": [-1.43, 0.27, 10.4, 10.9, 11.2], "r²SCAN+rVV10": [-1.51, 0.29, 10.1, 10.7, 11.0], "optB88-vdW": [-1.38, 0.29, 10.2, 10.7, 11.0], "RPBE": [-1.13, 0.31, 9.9, 10.5, 10.9], "bonds_at_the_saddle": "Si–H 1.96 Å", "log10_prefactor": 13.2}, {"step": "Si2H6* → Si2H6(g)", "rev-vdW-DF2": [2.52, 2.52, -10.0, -5.3, -2.1], "r²SCAN+rVV10": [2.66, 2.66, -11.4, -6.5, -3.1], "optB88-vdW": [2.42, 2.42, -8.9, -4.4, -1.3], "RPBE": [1.68, 1.68, -1.0, 2.1, 4.2], "log10_prefactor": 16.9}], "C6H6*": [{"step": "C6H6* → cyclo[CCHCHCHCHCH]* + H*", "rev-vdW-DF2": [-0.83, 0.98, 4.3, 5.8, 6.9], "r²SCAN+rVV10": [-0.83, 1.08, 3.2, 4.9, 6.1], "optB88-vdW": [-0.74, 1.1, 3.0, 4.7, 6.0], "RPBE": [-0.62, 1.13, 2.6, 4.4, 5.7], "bonds_at_the_saddle": "C–H 1.58 Å", "log10_prefactor": 14.4}, {"step": "C6H6* → C6H6(g)", "values": "as above"}]}, "the_precursor_alone": {"about": "One dose and purge of the precursor on the clean face at 400 °C, in rev-vdW-DF2's simulation.", "gases_given_off_less_taken_up_per_nm2": {"C6H6(g)": 13, "Ti(C6H6)2(g)": -7.5, "H2(g)": 2.2}, "left_on_each_nm2": {"cyclo[CCCCHCHCH]*": 2.1, "H*": 2.1}, "one_of_its_routes": "Ti(C6H6)2(g) → Ti* + 2 C6H6(g)", "steps": [{"step": "Ti(C6H6)2(g) → Ti(C6H6)2*", "values": "as above"}, {"step": "Ti(C6H6)2* → Ti(cyclo[CCHCHCHCHCH])(C6H6)* + H*", "values": "as above"}, {"step": "Ti(cyclo[CCHCHCHCHCH])(C6H6)* → Ti(C6H6)* + cyclo[CCHCHCHCHCH]*", "values": "as above"}, {"step": "Ti(C6H6)* → Ti* + C6H6*", "times": "2", "values": "as above"}, {"step": "C6H6* → C6H6(g)", "times": "2", "values": "as above"}, {"step": "Ti* + cyclo[CCHCHCHCHCH]* → Ti(cyclo[CCHCHCHCHCH])*", "values": "as above"}, {"step": "Ti(cyclo[CCHCHCHCHCH])* + H* → Ti(C6H6)*", "values": "as above"}]}, "by_thermodynamics": {"about": "Each reactant's most favourable overall reaction by itself or with the film, whatever its rate, among the calculated solids and this network's gases, by rev-vdW-DF2's free energy at 300 °C.", "Ti(C6H6)2": {"reaction": "68/5 Ti5Si3(s) + Ti(C6H6)2(g) → 51/5 Ti5Si4(s) + 6 TiH2(s) + 12 TiC(s)", "electronic energy, and free energy at 200, 300 and 400 °C with each gas at 1 bar, in eV": {"rev-vdW-DF2": [-21.65, -20.61, -20.17, -19.71], "r²SCAN+rVV10": [-22.69, -21.65, -21.21, -20.75], "optB88-vdW": [-22.56, -21.52, -21.08, -20.62], "RPBE": [-13.92, -12.88, -12.44, -11.98]}, "agreement": "The functionals agree on the sign at 300 °C, where they differ by up to 8.77 eV, or 47% of its mean size."}, "Si2H6": {"reaction": "22/5 Ti5Si3(s) + Si2H6(g) → 19/5 Ti5Si4(s) + 3 TiH2(s)", "electronic energy, and free energy at 200, 300 and 400 °C with each gas at 1 bar, in eV": {"rev-vdW-DF2": [-5.29, -3.89, -3.62, -3.34], "r²SCAN+rVV10": [-5.41, -4.01, -3.74, -3.46], "optB88-vdW": [-5.2, -3.79, -3.52, -3.24], "RPBE": [-3.44, -2.04, -1.76, -1.49]}, "agreement": "The functionals agree on the sign at 300 °C, where they differ by up to 1.98 eV, or 63% of its mean size."}}, "decomposition_in_the_gas": {"method": "Single points in Gaussian bases in our DFT code, on PBE0-D3(BJ) structures, for the single steps that a search with the learned potential OrbMol-v2 found likeliest. Saddles have transition-state theory's rates, and bonds that break without one a ceiling, from rejoining at every collision. The rates are for 10 Pa of the vapour in 100 Pa of N2, and are forward ones alone, so less is lost where the products rejoin. Surfaces, chains and routes of several steps aren't counted, and can be far faster. Against 5 measured rates of silanes' and aluminium alkyls' eliminations at high pressure, the rates were off by a mean factor of 18.1 in ωB97M-V, 19.8 in PBE0-D3(BJ) and 86.0 in r²SCAN-D4. As free-energy barriers, in ωB97M-V, 8 differences between them of over 0.2 eV (0.68 on average) were 29% off, and 100% had the right sign. So ωB97M-V missed our pass mark (tenfold, with differences under 50% off and 85% right in sign). No transition metal's rate was checked, nor the slowing at low pressure. These rates aren't in the simulation.", "Ti(C6H6)2": {"fastest_at_400_°C": "Ti(C6H6)2 → Ti(C6H6) + C6H6", "doubts": ["Some of these results are doubtful; see the notes after them."], "log10 of a ceiling on the calculated channels' forward rate per second at 200, 300 and 400 °C": {"ωB97M-V": [-10.7, -5.3, -1.5], "PBE0-D3(BJ)": [-13.1, -7.3, -3.2], "r²SCAN-D4": [-14.2, -8.2, -4.0], "ωB97M(2)": [-18.5, -11.7, -7.0], "CCSD(T)": [-18.9, -12.1, -7.3]}, "notes_on_the_results": {"doubts": ["The fastest channel, Ti(C6H6)2 → Ti(C6H6) + C6H6, needs a change of spin, so its real rate may be lower by many powers of ten.", "ωB97M-V's energy of Ti(C6H6)2 → Ti(C6H6) + C6H6 is 75 kJ/mol below CCSD(T)'s 360 (both electronic), so the main value is unsure.", "The energy of Ti(C6H6)2 → Ti(C6H6) + C6H6 by ωB97M(2) lies 39 kJ/mol outside the other functionals' 286 to 318 (all electronic). Either side may be wrong."]}}, "Si2H6": {"fastest_at_400_°C": "Si2H6 → SiH4 + SiH2", "doubts": ["Some of these results are doubtful; see the notes after them."], "log10 of the calculated channels' forward rate per second at 200, 300 and 400 °C": {"ωB97M-V": [-7.6, -3.8, -1.2], "PBE0-D3(BJ)": [-9.8, -5.4, -2.5], "r²SCAN-D4": [-9.9, -5.5, -2.6], "ωB97M(2)": [-8.0, -4.1, -1.5], "CCSD(T)": [-8.0, -4.1, -1.5]}, "notes_on_the_results": {"doubts": ["This molecule is one of the check's. At 327 °C and high pressure, ωB97M-V's rate for single molecules is 25 times too fast."]}}}}, "simulated_growth": {"about": "Simulated every 25 °C. Growth is the metal's atoms a nm² in the last cycle, and counts from 0.15. It's unlimited, as in chemical vapour deposition, if it's over 30 or if a dose of the precursor by itself still deposits over a quarter as much after 200 to 1,900 s of it, on the shared steps, which lack any traps or routes that this cycle's add. That deposit may then still be changing, by tenfold or more. What one reactant deposits otherwise is named at about that share, and etching is a net loss of the metal. Such rates assume an endless supply of gas. Self-limited growth needn't be saturated, since the cycle may clear the residues that stop a reactant by itself. A window is where growth is self-limited, the metal's share of the deposit is within 9 at.% of the film's, the precursor doesn't go on depositing with its residues, and no foreign solid is named. One is named only if it's favoured at the end of every dose (in unlimited growth, of the precursor's), among the elements and the incomplete set of compounds, nearly all binary, that were calculated. The face also has to hold over one atom a nm² of each of its foreign elements, even if only in whole ligands, so a solid may be favoured within a window too. Of several, the one that gains most for each of its atoms is named, though another may be more stable. Wherever growth passed those tests as self-limited, up to five cycles were also run with the precursor's dose 100 times as long, and likewise with that of any co-reactant with Al or Zn. The precursor's part of a deposit is its metal, and that co-reactant's is all the rest. Unless that part was then under 4.5 atoms a nm², or under 7.5 times the usual growth, whole runs followed with the dose 10 and 100 times as long, and one that swings gives its mean. A rise from one length to the next is steep if each usual dose's length adds over 0.15 atoms a nm², and over a quarter of the usual growth. Growth doesn't count as self-limited where that part passes 45 atoms a nm² (80 for the precursor on a metal, with a co-reactant of Si or B, or with one of Al or Zn where the precursor alone deposits under 0.15) with or after a steep rise, even if it then levels off. Where the hundredfold dose gave under 45, but over 13.5 and over 22.5 times the usual growth, a dose 1,000 times as long was run too, which counts only if its own rise is steep. All those runs start from the clean face, which a longer dose can poison sooner, so a rise can be missed. The amounts are given up to 400 °C, and not for the further runs. All four functionals put every checked deposition from a halide, a carbonyl or RuO4 too far uphill, by about half of its enthalpy's mean size, so a lack of growth, or etching, may be false even where they agree.", "doubt": "Any metal from the precursor by itself grows at this compound face's rates, though it would soon cover the face, so such growth may be false. The precursor's carbon has no sink in the model's main runs, so any that stays shuts the face, and limits the growth by assumption. A lack of deposition by the precursor alone, or a window's upper end, is therefore no sign that it's stable. In the other limit, if its carbon can also become graphite with no barrier, which may be too easy, the precursor alone still stops up to 650 °C in rev-vdW-DF2. Other residues, or fragments that don't reach bare C, can still shut the face, so that is no sign of stability either. ", "rev-vdW-DF2": {"outcomes": {"50 to 250 °C": "no growth of Ti5Si3", "275 to 650 °C": "no growth of Ti5Si3, with solid SiC favoured"}, "°C": [100, 150, 200, 250, 300, 350, 400], "Ti in a cycle": [0, 0.0092, 0.021, 0, 0, 0, 0], "Si in a cycle": [0.0055, 0.018, 0.043, 0, 0, 0, 0], "Ti from the precursor alone, with no sink for its carbon": [0, 0, 0, 0.025, 0, 0, 0], "Ti from the precursor alone, if its residues can form solids, and its carbon graphite, with no barrier": [0, 0, 0, 0.025, 0, 0, 0], "still_changing_in_the_last_cycle": "225 °C", "C left in broken ligands by its first dose": [8.9, 8.9, 8.9, 9.3, 12, 13, 13], "at_400_°C_where_the_cycles_give_no_growth": {"left_on_each_nm2": {"Si*": 17, "H*": 2.1, "C*": 1.5, "cyclo[CCCCHCHCH]*": 1.3}}}, "r²SCAN+rVV10": {"outcomes": {"50 to 75 °C": "no growth of Ti5Si3", "100 to 150 °C": "no growth of Ti5Si3, with solid TiH2 favoured", "175 °C": "self-limited growth, with solid TiH2 favoured", "200 to 275 °C": "no growth of Ti5Si3", "300 to 650 °C": "no growth of Ti5Si3, with solid SiC favoured"}, "°C": [100, 150, 200, 250, 300, 350, 400], "Ti in a cycle": [0, 0.023, 0.067, 0.05, 0, 0, 0], "Si in a cycle": [0, 0.0099, 0.14, 0, 0, 0], "Ti from the precursor alone, with no sink for its carbon": [0, 0, 0, 0, 0, 0], "Ti from the precursor alone, if its residues can form solids, and its carbon graphite, with no barrier": [0, 0, 0, 0, 0, 0], "atoms a nm² in a cycle with longer doses of Ti(C6H6)2": {"175 °C": {"times as long": [1, 10, 100, 1000], "Ti": [3.1, 30, 100], "Si": [0.45, 2.8, 3.9]}}, "still_changing_in_the_last_cycle": "150 and 250 °C", "earlier_cycles_that_did_grow_where_the_last_doesn't,_if_ten_or_more": {"200 °C": 11, "275 °C": 11}, "C left in broken ligands by its first dose": [8.9, 8.9, 8.9, 8.9, 9.8, 12, 12], "at_150_°C_where_the_cycles_give_no_growth": {"most_limiting_step": "Ti(C6H6)2* → Ti(C6H6)* + C6H6*, in the dose and purge of Ti(C6H6)2. Its barrier on the bare face is 0.72 eV. Made ten times faster both ways, it raises the growth a few cycles later from 0.026 to 0.65, the most of 18 tried that pile up no residue. Over the last 20 of 200 more cycles the mean growth is 0.81 with that haste, and 0.093 without."}}, "optB88-vdW": {"outcomes": {"50 to 125 °C": "no growth of Ti5Si3, with solid TiH2 favoured", "150 to 250 °C": "no growth of Ti5Si3", "275 to 650 °C": "no growth of Ti5Si3, with solid SiC favoured"}, "°C": [100, 150, 200, 250, 300, 350, 400], "Ti in a cycle": [0.0067, 0.028, 0.0063, 0, 0, 0, 0], "Si in a cycle": [0, 0.057, 0.013, 0, 0, 0, 0], "Ti from the precursor alone, with no sink for its carbon": [0, 0, 0, 0.025, 0, 0, 0], "Ti from the precursor alone, if its residues can form solids, and its carbon graphite, with no barrier": [0, 0, 0, 0.025, 0, 0, 0], "still_changing_in_the_last_cycle": "125 to 225 °C", "earlier_cycles_that_did_grow_where_the_last_doesn't,_if_ten_or_more": {"150 °C": 11}, "C left in broken ligands by its first dose": [8.9, 8.9, 9.1, 11, 12, 12, 13], "at_400_°C_where_the_cycles_give_no_growth": {"left_on_each_nm2": {"Si*": 17, "H*": 2.1, "cyclo[CCCCHCHCH]*": 1.5, "C*": 1.2}}}, "RPBE": {"outcomes": {"50 to 325 °C": "no growth of Ti5Si3", "350 to 650 °C": "no growth of Ti5Si3, with solid SiC favoured"}, "°C": [100, 150, 200, 250, 300, 350, 400], "Ti in a cycle": [0, 0, 0, 0, 0, 0, 0], "Si in a cycle": [0, 0, 0, 0, 0, 0, 0], "Ti from the precursor alone, with no sink for its carbon": [0.052, 0.55, 0.098, 0.027, 0, 0, 0], "Ti from the precursor alone, if its residues can form solids, and its carbon graphite, with no barrier": [0.052, 0.55, 0.098, 0.027, 0, 0, 0.01], "C left in broken ligands by its first dose": [9.3, 6.5, 6.5, 6.9, 7.6, 8.8, 8.8], "at_400_°C_where_the_cycles_give_no_growth": {"left_on_each_nm2": {"Si*": 17, "H*": 2.1, "C*": 1.9, "cyclo[CCCCHCHCH]*": 1.1}}}, "rev-vdW-DF2, if every adsorbate crowds every other": {"50 to 125 °C": "no growth of Ti5Si3, with solid TiH2 favoured", "150 to 250 °C": "no growth of Ti5Si3", "275 to 425 °C": "no growth of Ti5Si3, with solid SiC favoured", "450 to 500 °C": "no growth of Ti5Si3", "525 to 625 °C": "no growth of Ti5Si3, with solid SiC favoured; the precursor by itself deposits more if its residues can form Ti8C5", "650 °C": "no growth of Ti5Si3, with solid SiC favoured"}}, "one_simulated_cycle": {"about": "Cycle 100 of rev-vdW-DF2's simulation at 400 °C, on each nm². Only the largest amounts are given.", "doses": [{"dose": "Ti(C6H6)2", "gases_given_off_less_taken_up": {}, "left_after_its_purge": {"Si*": 17, "H*": 2.1, "C*": 1.5, "cyclo[CCCCHCHCH]*": 1.3, "CHCHCC*": 0.55, "CHCC*": 0.32}, "change_in_solids": {}}, {"dose": "Si2H6", "gases_given_off_less_taken_up": {}, "left_after_its_purge": {"Si*": 17, "H*": 2.1, "C*": 1.5, "cyclo[CCCCHCHCH]*": 1.3, "CHCHCC*": 0.55, "CHCC*": 0.32}, "change_in_solids": {}}]}, "simulated_window_up_to_400_°C": {"rev-vdW-DF2": "none", "r²SCAN+rVV10": "none", "optB88-vdW": "none", "RPBE": "none", "agreement": "No functional has one.", "rev-vdW-DF2, if every adsorbate crowds every other": "none", "self-limited growth, without the window's other conditions": {"rev-vdW-DF2": "none", "r²SCAN+rVV10": "175 °C", "optB88-vdW": "none", "RPBE": "none"}}}